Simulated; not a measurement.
{"formula": "Ti4C3O", "space_group": "R-3m", "property": "electron–phonon coupling and superconductivity", "method": {"name": "Harmonic phonons and their coupling to the electrons by linear response in r²SCAN, without spin–orbit coupling, and then the isotropic Eliashberg equations, with an assumed μ* of 0.13, the conventional value (arXiv:cond-mat/9604124), which we take at the phonons' root mean square energy", "program": "dft", "known_error": "In our tests on 39 superconductors it gave 0.3 to 5.5 times the measured transition temperature, and typically 1.3 times, on 20 its λ was typically 1.5 times the value inferred from experiment, and a few metals that hardly superconduct, or don't, got transitions of up to 12 K."}, "notes": ["The mesh of phonons stands for a supercell 12 Å wide. The electrons' smearing of 0.4 eV, with which the phonons were calculated, can hide a weak charge-density wave. For the sums over the Fermi surface, the phonons and their coupling were interpolated onto a much denser mesh.", "Our own script gets the gap at 0 K, which is Δ and not 2Δ, from the isotropic transition by Mitrović's fit, the coherence length from that gap, and the penetration depth from λ and the plasma energy, as means over directions for a crystal without defects."], "caution": "Some of these results are doubtful; see the notes after them.", "values": {"electron_phonon_coupling_lambda": 0.61, "lambda_by_the_element_that_moves": {"Ti": 0.4, "C": 0.13, "O": 0.08}, "three_lowest_branches_share_of_lambda_percent": 29, "most_strongly_coupled_share_of_the_zone_that_gives_half_of_lambda_percent": 41, "superconducting_temperature_K": 6.6, "superconducting_temperature_at_other_mu_star_K": {"0.10": 9.6, "0.16": 4.2}, "superconducting_temperature_anisotropic_K": 10, "superconducting_temperature_by_mcmillans_formula_K": 7.3, "superconducting_temperature_by_allen_and_dynes_formula_K": 7.5, "superconducting_gap_meV": 1.0, "gap_spread_percent": 55, "london_penetration_depth_nm": 66, "coherence_length_nm": 50, "sommerfeld_coefficient_with_phonon_enhancement_mJ_per_K2_per_mol_of_formula_units": 11, "states_of_both_spins_at_fermi_level_per_eV_per_atom": 0.36, "plasma_energy_eV": 3.8, "root_mean_square_fermi_speed_1e6_m_per_s": 0.39, "coupling_weighted_logarithmic_mean_phonon_energy_meV": 36, "coupling_weighted_root_mean_square_phonon_energy_meV": 45, "lambda_times_mean_square_phonon_energy_meV2": 1200, "phonon_energy_below_which_half_of_lambda_lies_meV": 34, "highest_phonon_energy_meV": 89}, "structure": {"cell": {"a": 3.063, "c": 29.871}, "sites": [["Ti", "6c", 0, 0, 0.1204], ["Ti", "6c", 0, 0, 0.3734], ["C", "3a", 0, 0, 0], ["C", "6c", 0, 0, 0.2485], ["O", "3b", 0, 0, 0.5]], "relaxed_in": "r²SCAN", "starting_structure": "a calculated one, made by putting other elements into a structure from the Materials Project or the Crystallography Open Database and relaxing it with the learned potential PET-OMat"}, "ground_state": {"method": "r²SCAN", "program": "dft", "energy_above_hull_meV_per_atom": 31, "magnetic_order": "none"}, "notes_on_the_results": {"notes": ["The anisotropic transition temperature is from equations that let the gap vary over the Fermi surface, and follow the density of states away from the Fermi level. At a quarter of that temperature, the middle 90% of the states at the Fermi level have gaps of 0.99 to 1.82 meV, a spread of 55% of their mean.", "With an eighth of the points on the mesh for the Fermi surface, λ comes out 1% lower, and the transition 0.2 K lower. The full mesh's density of states is within 3% of the converged one. The phonons' own mesh wasn't refined. At q = (0, 0, 1.5) and q = (0.5, 0, 0.5) in the reciprocal axes of the cell that is given, where a distortion would double the primitive cell, the phonons are merely interpolated, so an instability there could be missed.", "The remaining notes are on the crystal's structure and ground state.", "Another structure of this formula, one from Alexandria in space group Cmmm, lies 25 meV per atom below the crystal."]}, "run_times": {"this_property": ["r²SCAN single point, 2 runs (8 atoms): 5 s (128 k-points) and 9 s (1,024 k-points) on 4 vCPUs (AMD EPYC).", "r²SCAN relaxation (8 atoms, 432 k-points, 4 steps): 10 s on 4 vCPUs (AMD EPYC).", "r²SCAN DFPT electron–phonon coupling with its ground state, Boltzmann resistivity and Eliashberg equations (8 atoms, 432 k-points, 16-point q-mesh, 8,192-point fine k- and q-mesh): 22 min on 60 vCPUs (Intel Xeon).", "Together these used 22 vCPU-hours."]}}